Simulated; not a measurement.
{"formula": "LaIrPtGe2", "space_group": "P4/nmm", "property": "Bader charges", "method": {"name": "r²SCAN, with Bader's analysis of the density", "program": "our DFT code", "known_error": "In our tests on over 100 crystals, our DFT code's and VASP's mean charges of an element differed by 0.01 e in the median, and by about 0.3 e at most, in perchlorates, where our DFT code's match a calculation with all the electrons."}, "notes": ["A Bader charge is not an oxidation state: in a salt it's usually smaller, and in an alloy it also counts how the atoms share the space.", "Our own script averages the atoms' charges, and gives any maximum of the density on a bond between two like atoms of a non-metal or metalloid to those atoms.", "Electrons between the atoms, as in an electride, count as an atom's unless the density has a maximum there.", "The values leave out spin–orbit coupling."], "structure": {"origin_choice": 2, "cell": {"a": 4.295, "c": 10.291}, "sites": [["La", "2c", 0.25, 0.25, 0.2532], ["Ir", "2a", 0.75, 0.25, 0], ["Pt", "2c", 0.25, 0.25, 0.6293], ["Ge", "2b", 0.75, 0.25, 0.5], ["Ge", "2c", 0.25, 0.25, 0.8739]], "relaxed_in": "r²SCAN", "starting_structure": "a calculated one from the Open Quantum Materials Database"}, "values": {"mean_charges_e": {"La": 1.65, "Ir": -0.88, "Pt": -1.32, "Ge": 0.28}, "mean_basin_volumes_Å3": {"La": 20.4, "Ir": 21.4, "Pt": 23.1, "Ge": 15.0}}, "ground_state": {"method": "r²SCAN", "program": "our DFT code", "energy_above_hull_meV_per_atom": 0, "magnetic_order": "none"}, "run_times": {"this_property": ["Our DFT code, r²SCAN single point with Bader charges (10 atoms, 486 k-points): 34 s on 4 vCPUs (AMD EPYC)."]}}